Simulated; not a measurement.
{"material": "amorphous B₅₇Ca₁₈Si₁₆Al₉ oxide", "nominal_atomic_percent": {"Al": 3.61, "B": 22.89, "Ca": 7.23, "O": 59.84, "Si": 6.43}, "how_its_cells_were_made": "The learned potential PET-MAD-S 1.6 cooled 6 melts of about 98 atoms (starting temperature 2700 to 3500 K) at 74 to 95 K/ps, with its pressure corrected to DFT's, to 45% of their starting temperature, and then to 300 K in a few ps. VASP, in r²SCAN+rVV10 without spin, then relaxed each glass's atoms and volume at 0 K. Springs kept the hot anions from pairing. So fast a quench leaves more disorder than a real glass has, and the composition may really crystallise or unmix.", "cell": "Number 5 of 6. One cell's values scatter about the glass's.", "atoms_in_the_cell": {"Al": 4, "B": 22, "Ca": 7, "O": 58, "Si": 6}, "structure": {"method": "A learned potential's quench, last relaxed in r²SCAN+rVV10 by our DFT code.", "cubic_cell_side_angstrom": 10.569, "positions_angstrom": {"Al": [[10.33, 3.83, 6.39], [8.83, 6.0, 5.41], [0.31, 0.04, 2.7], [1.42, 6.16, 5.25]], "B": [[4.11, 0.91, 1.72], [8.31, 0.95, 1.08], [9.49, 1.73, 4.51], [8.59, 6.01, 7.96], [8.95, 3.05, 1.98], [3.26, 10.26, 6.58], [2.7, 3.88, 5.83], [6.49, 7.07, 6.97], [9.44, 4.32, 10.07], [7.68, 3.97, 3.89], [6.82, 9.96, 3.76], [0.75, 8.53, 4.01], [0.13, 1.55, 0.95], [7.09, 1.64, 3.7], [1.42, 8.55, 6.42], [8.81, 8.48, 3.58], [3.86, 7.64, 0.77], [3.85, 4.24, 8.63], [3.6, 2.23, 7.28], [7.47, 0.4, 9.36], [3.99, 3.34, 1.79], [3.03, 5.49, 1.79]], "Ca": [[1.37, 6.61, 9.59], [5.16, 5.63, 4.04], [0.98, 0.99, 6.22], [1.89, 3.37, 10.3], [5.66, 2.3, 10.03], [4.51, 9.61, 9.47], [10.52, 5.74, 2.37]], "O": [[1.55, 7.23, 6.67], [4.0, 8.47, 4.32], [2.87, 5.06, 8.86], [6.29, 0.35, 8.76], [8.34, 1.17, 4.04], [3.9, 10.37, 2.51], [3.34, 0.91, 7.36], [0.64, 9.02, 5.38], [7.59, 5.23, 8.59], [5.86, 7.06, 8.19], [6.43, 6.51, 2.55], [2.05, 9.57, 7.14], [3.04, 7.99, 10.37], [10.22, 2.89, 1.54], [5.18, 8.18, 0.77], [9.43, 2.79, 5.3], [1.67, 9.47, 3.27], [6.73, 2.95, 3.83], [3.6, 2.83, 8.53], [3.78, 3.04, 6.17], [8.72, 3.15, 9.71], [7.94, 2.19, 1.57], [8.68, 0.7, 8.75], [10.33, 2.43, 7.64], [3.66, 6.72, 1.81], [9.39, 5.23, 7.06], [10.08, 9.0, 3.27], [10.39, 7.28, 0.67], [7.71, 7.62, 0.4], [9.57, 0.5, 1.38], [1.17, 7.2, 3.85], [4.37, 0.75, 0.41], [5.21, 4.44, 8.53], [4.09, 3.51, 0.48], [10.49, 5.24, 5.0], [7.76, 9.25, 3.1], [1.24, 1.07, 1.6], [5.87, 5.83, 0.04], [8.68, 4.03, 2.91], [9.28, 6.89, 8.87], [8.82, 5.23, 0.37], [1.49, 3.37, 6.17], [7.51, 4.96, 4.78], [4.07, 2.13, 2.42], [3.03, 0.1, 5.17], [8.79, 7.33, 4.25], [5.67, 7.23, 5.85], [0.07, 1.07, 4.16], [7.45, 0.39, 0.21], [1.87, 5.21, 1.21], [0.11, 4.54, 9.62], [2.87, 5.11, 5.26], [0.25, 1.64, 10.09], [7.82, 6.87, 6.82], [4.41, 9.4, 6.78], [3.72, 4.5, 2.57], [6.3, 0.6, 3.29], [6.35, 9.56, 4.98]], "Si": [[3.18, 9.8, 3.79], [6.13, 5.68, 9.05], [9.64, 2.0, 9.0], [9.05, 6.84, 10.5], [6.34, 7.03, 1.08], [5.1, 8.71, 5.5]]}}, "density": {"method": "The volume that VASP's r²SCAN+rVV10 gave after the learned potential's quench.", "known_error": "It was 4% from the measured density (root mean square) in 45 oxide glasses and dense films.", "g_per_cm3": 2.42}, "thermal_conductivity": {"method": "Calculated by the harmonic theory of Allen and Feldman, in r²SCAN+rVV10 without spin, by our plane-wave PAW DFT code. That relaxed the cell's atoms again at its volume, to 0.003 eV/Å, and found its force constants by perturbation theory, at 500 eV and Γ. They were interpolated to 4×4×4 wavevectors, with the long-ranged forces of the Born charges. A mode's diffusivity sums its couplings to the others by the heat flux, and we gave that sum's delta function a Gaussian's standard deviation of 1.8 meV, which is four spacings of the lower half of the modes. The modes have Bose–Einstein statistics, and the structure is frozen at every temperature. Anharmonicity, the long free paths of sound waves, any electrons' heat and a film's interfaces are left out.", "known_error": "It usually reads low, and it failed its check on films. For about 55 bulk oxide glasses at room temperature, it gave a median 0.8 of the measured value, and 0.65 to 1.1 for eight in ten. About a quarter of those were measured as diffusivities, which we multiplied by our own heat capacities. For 19 oxide and nitride films the median was 0.8 too, but that range was 0.5 to 1.6, and it predicted the changes between one laboratory's films no better than assuming none. In–Zn and In–Ga–Zn oxides read 0.45 to 0.75, and no oxide of Hf or Zr could be checked. Other temperatures are nearly unchecked, and the cold values can be much lower still, as Si₃N₄'s was at 100 K.", "at_300_k_w_per_m_k": 0.625, "along_x_y_and_z_at_300_k_w_per_m_k": [0.594, 0.718, 0.564], "by_temperature_w_per_m_k": {"100 K": 0.33, "150 K": 0.443, "200 K": 0.522, "250 K": 0.58, "300 K": 0.625, "400 K": 0.692, "500 K": 0.738, "600 K": 0.77}}, "dielectric_response": {"method": "Perturbation theory in r²SCAN+rVV10 by our DFT code, on a shifted 2×2×2 mesh, with the ions' part from the harmonic modes at Γ. One soft mode can dominate that part in a cell.", "known_error": "These weren't themselves checked against measurements. In 356 oxide cells both constants were a median 2% above those of a method in VASP, whose static constant erred by about 25% against measured oxides. That one was 1.6 to 1.8 times too high for five of nine films with much La or Zr, and only 0.4 to 0.6 of the four highest measured constants, those of Nb₂O₅, SrTa₂O₆, LaLuO₃ and a bismuth borate.", "electronic_dielectric_constant": 2.44, "static_dielectric_constant": 6.56, "mean_born_charges_e": {"Al": 2.79, "B": 2.17, "Ca": 2.37, "O": -1.62, "Si": 3.1}}, "run_times": ["r²SCAN+rVV10 relaxation, perturbation theory with a field and Allen–Feldman sums in our DFT code (97 atoms): 361 s on 16 vCPUs (AMD EPYC)."]}